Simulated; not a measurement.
{"formula": "Al2TeSe4", "space_group": "I4/m", "property": "lattice thermal conductivity", "of": {"temperature_K": 600}, "method": {"name": "the phonons' Boltzmann equation with three-phonon, four-phonon and isotope scattering, and wave-like tunnelling between branches, on forces from r²SCAN+rVV10", "program": "The DFT code, phono3py 4.13 and FourPhonon 1.3, with our own scripts for the force constants", "known_error": "In our test of r²SCAN near 300 K on 44 crystals that are bonded in three dimensions, it lay typically 13% above single crystals' measured values and 50% above polycrystals', and one in ten was off by a factor of 2."}, "notes": ["The crystal is taken as perfectly ordered, and any mixing of its elements on one kind of site, as in a solid solution, would usually lower the conductivity, and greatly if their masses differ widely.", "The conductivity is a mean over directions, for the perfect lattice as it is at 0 K, whether or not that survives to this temperature.", "The force constants were fitted to the forces in 148 randomly displaced supercells, with Born charges found by perturbation theory with r²SCAN.", "The strongest bonds set the cubic forces' share, which says little of a loosely held atom.", "The carriers' medians are weighted by the heat that each mode carries, and that of the free path needn't be the product of the other two. These medians follow whichever modes still carry the heat, so more scattering can raise them.", "Branches are counted from the lowest at each wavevector.", "The phonons' mesh has 1,782 wavevectors, and a listed mode's share of the heat is that of all its equivalent wavevectors together. The modes nearest Γ also stand for the longer waves that the mesh misses, so their shares, and those of the lowest frequencies, depend on the mesh.", "Tunnelling between branches is in the conductivity, and is left out of the shares of the heat and of the medians.", "Wavevectors q are in the reciprocal axes of the conventional cell.", "The values leave out spin–orbit coupling.", "The remaining notes are on the crystal's structure and ground state.", "The gap in r²SCAN+rVV10 is typically 20 to 30% too narrow, by our tests.", "With spin–orbit coupling a gap in r²SCAN+rVV10 is usually too narrow, so it needn't be nearer the real one than the gap without."], "structure": {"cell": {"a": 7.548, "c": 6.352}, "sites": [["Al", "4d", 0, 0.5, 0.25], ["Te", "2a", 0, 0, 0], ["Se", "8h", 0.1731, 0.3332, 0]], "relaxed_in": "r²SCAN+rVV10", "starting_structure": "a calculated one, made by putting other elements into a structure from the Materials Project or the Crystallography Open Database and relaxing it with the learned potential PET-OMat"}, "values": {"conductivity_W_per_m_K": 2.4, "conductivity_by_axis_W_per_m_K": {"a": 2.0, "b": 2.0, "c": 3.1}, "isotopically_pure_conductivity_W_per_m_K": 2.4, "conductivity_in_100_nm_grains_W_per_m_K": 1.7, "conductivity_by_axis_within_one_100_nm_grain_W_per_m_K": {"a": 1.5, "b": 1.5, "c": 2.2}, "frequency_below_which_heat_is_carried_in_100_nm_grains_cm-1": {"50%": 51, "90%": 153}, "percent_of_heat_by_the_lowest_three_branches_in_100_nm_grains": 69, "lattice_thermal_diffusivity_mm2_per_s": 1.5, "isochoric_heat_capacity_MJ_per_m3_K": 1.57, "heat_carriers": {"median_free_path_nm": 26, "median_speed_km_per_s": 2.0, "median_lifetime_ps": 11, "percent_of_heat_capacity_that_carries_half_the_heat": 1.1}, "frequency_below_which_heat_is_carried_cm-1": {"50%": 42, "90%": 130}, "percent_of_heat_by_frequency_cm-1": {"0 to 20": 17, "20 to 40": 31, "40 to 60": 22, "60 to 80": 10, "80 to 100": 6, "100 to 120": 3, "120 to 140": 2, "140 to 160": 2, "160 to 180": 2, "over 180": 5}, "percent_of_heat_by_branch": {"1": 21, "2": 24, "3": 32, "4": 3, "5": 4, "6": 1, "7 to 21": 14}, "modes_that_carry_the_most_heat": [{"branch": 3, "at": "q = (1/9, 0, 1/11)", "equivalent_wavevectors": 8, "frequency_cm-1": 27, "speed_km_per_s": 3.9, "lifetime_ps": 34, "percent_of_heat": 3.7}, {"branch": 3, "at": "q = (0, 0, 1/11)", "equivalent_wavevectors": 2, "frequency_cm-1": 22, "speed_km_per_s": 4.4, "lifetime_ps": 87, "percent_of_heat": 3.5}, {"branch": 2, "at": "q = (1/9, 0, 0)", "equivalent_wavevectors": 4, "frequency_cm-1": 12, "speed_km_per_s": 2.3, "lifetime_ps": 130, "percent_of_heat": 3.0}, {"branch": 2, "at": "q = (1/9, 0, 1/11)", "equivalent_wavevectors": 8, "frequency_cm-1": 17, "speed_km_per_s": 2.4, "lifetime_ps": 56, "percent_of_heat": 2.3}, {"branch": 3, "at": "q = (1/9, 0, 0)", "equivalent_wavevectors": 4, "frequency_cm-1": 17, "speed_km_per_s": 3.4, "lifetime_ps": 47, "percent_of_heat": 2.3}, {"branch": 3, "at": "q = (1/9, 1/9, 1/11)", "equivalent_wavevectors": 8, "frequency_cm-1": 30, "speed_km_per_s": 3.6, "lifetime_ps": 25, "percent_of_heat": 2.1}, {"branch": 1, "at": "q = (1/9, 0, 0)", "equivalent_wavevectors": 4, "frequency_cm-1": 10, "speed_km_per_s": 2.1, "lifetime_ps": 100, "percent_of_heat": 2.0}, {"branch": 1, "at": "q = (1/9, 0, 1/11)", "equivalent_wavevectors": 8, "frequency_cm-1": 15, "speed_km_per_s": 2.1, "lifetime_ps": 58, "percent_of_heat": 1.8}], "heat_capacity_weighted_anharmonic_linewidth_percent_of_frequency": 2.7, "cubic_forces_at_classical_thermal_displacements_percent_of_harmonic": 23, "four_phonon_percent_of_heat_carrying_phonons_scattering": 12, "tunnelling_percent_of_conductivity": 5}, "ground_state": {"method": "r²SCAN+rVV10", "program": "dft", "energy_above_hull_meV_per_atom": 0, "magnetic_order": "none"}, "notes_on_the_results": {"notes": ["The conductivity would be 16% higher without four-phonon scattering, and unchanged in the relaxation-time approximation.", "Our own correction for the longest sound waves, which phono3py's mesh samples poorly, gives 10% of the conductivity.", "The grains' walls are taken to scatter every phonon. The conductivity in grains includes 0.12 W/(m K) of tunnelling, which was calculated again with the walls' scattering added to the modes' widths. The values by axis within one grain include tunnelling.", "Tunnelling isn't calculated again for the mean values without four-phonon scattering and with one isotope of each element, but is held at 0.12 W/(m K).", "By the fitted force constants, the lowest optical mode at Γ is 94 cm⁻¹, moving the atoms mostly perpendicular to c, with 52% of its kinetic energy on Te and 40% on Se; and the lowest mode of the waves that double the cell, at q = (1/2, 0, 1/2), is 47 cm⁻¹, moving the atoms mostly perpendicular to c, with 48% of its kinetic energy on Se and 46% on Te. A mode can be low because its atoms are heavy, so these shares needn't show which atom is held most loosely.", "A separate calculation of its harmonic spectrum, by frozen waves, found no imaginary mode at its own wavevectors."]}, "run_times": {"this_property": ["Drawing of randomly displaced supercells: 1 s on 4 vCPUs (AMD EPYC).", "r²SCAN+rVV10 single point, 104 runs: from 6 s (21 atoms, 18 k-points) to 20 s (28 atoms, 12 k-points) on 16 vCPUs, summing to 19 min.", "r²SCAN+rVV10 single point, 48 runs: from 10 s (21 atoms, 12 k-points) to 29 s (28 atoms, 9 k-points) on 4 vCPUs (AMD EPYC), summing to 17 min.", "r²SCAN DFPT permittivity and Born charges with their ground state (7 atoms, 96 k-points, further k-points of its own for the field's response): 19 s on 16 vCPUs (Intel Xeon).", "phono3py and FourPhonon, phonon Boltzmann transport with three-phonon scattering and randomly sampled four-phonon processes, after a fit of force constants to given forces (7 atoms, 1,782 three-phonon q-points): 4.0 min on 16 vCPUs (AMD EPYC).", "Together these used 7.2 vCPU-hours."]}}